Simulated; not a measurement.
{"formula": "CaBiO3", "space_group": "R-3", "property": "plasma frequency and Fermi velocity", "method": {"name": "r²SCAN", "program": "The DFT code and BoltzTraP2 26.3.1", "known_error": "In our tests on 28 metals, its plasma frequencies missed the measured ones by 13% in the median and were mostly too high, most of all in the magnets Fe and FeSn, at 1.7 and 2.6 times the measured."}, "notes": ["BoltzTraP2 interpolated the bands from 16240 irreducible k-points. The sums over the Fermi surface are at 300 K, without spin–orbit coupling. The plasma frequency is Drude's, unscreened. All electrons are taken to have one mean free path λ, which isn't calculated. Correlations that make electrons heavier are left out."], "caution": "Some of these results are doubtful; see the notes after them.", "structure": {"cell": {"a": 5.895, "c": 15.024}, "sites": [["Ca", "6c", 0, 0, 0.1372], ["Bi", "6c", 0, 0, 0.3548], ["O", "18f", 0.0118, 0.2923, 0.2553]], "relaxed_in": "r²SCAN", "starting_structure": "a calculated one from the Open Quantum Materials Database"}, "values": {"plasma_frequency_eV": 0.56, "rms_fermi_velocity_1e5_m_per_s": 1.5, "resistivity_times_mean_free_path_1e-16_ohm_m2": 245, "lowest_plasma_frequency_eV": 0.17, "highest_plasma_frequency_eV": 0.67, "resistivity_times_mean_free_path_along_best_axis_1e-16_ohm_m2": 169, "resistivity_times_mean_free_path_along_worst_axis_1e-16_ohm_m2": null}, "ground_state": {"method": "r²SCAN", "program": "dft", "energy_above_hull_meV_per_atom": 74, "magnetic_order": "none"}, "notes_on_the_results": {"notes": ["The plasma frequency is 0.67 eV in the ab plane and 0.17 along c, with a root mean square of 0.56. On their own k-mesh, these sums have 0.079 states per eV and atom at the Fermi level.", "The resistivity times λ is 169 × 10⁻¹⁶ Ω m² in the ab plane and 2300 along c, with a harmonic mean of 245. A product of over 999 isn't given as a value, since it is only rough, and the k-mesh's noise can make it far too low.", "A plasma frequency under 0.2 eV may be mostly the k-mesh's noise.", "In this method it has few carriers, whose number rests on a slight overlap of the bands, so these figures are only rough.", "The remaining notes are on the crystal's structure and ground state.", "The crystal lies 74 meV per atom above another structure of this formula, one from OQMD in space group R3.", "The ground state's bands, in r²SCAN, touch or overlap only slightly, and that functional can close a real gap."]}, "run_times": {"this_property": ["r²SCAN single point with band energies, 20 runs (10 atoms, 7×7×7 k-mesh): from 8 s (bands at 90 k-points) to 30 s (bands at 2,030 k-points) on 16 vCPUs (AMD EPYC), summing to 6.2 min.", "BoltzTraP2, band interpolation and Boltzmann transport, 4 runs (10 atoms, 2 bands): from 3 s (90 irreducible k-points) to 18 s (1,784 irreducible k-points) on 4 vCPUs (AMD EPYC), summing to 30 s.", "BoltzTraP2, band interpolation and Boltzmann transport, 2 runs (10 atoms, 2 bands): 1.7 min (5,474 irreducible k-points) and 16 min (16,240 irreducible k-points) on 32 vCPUs.", "Together these used 11 vCPU-hours."]}}